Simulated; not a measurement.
{"formula": "WMoS4", "space_group": "Cmm2", "property": "point defect", "of": {"defect": "Nb on Mo's site"}, "method": {"name": "HSE06 supercell at one k-point, with the atoms held where r²SCAN+rVV10 left them after a search in PBEsol, and corrected for its size", "program": "VASP 6.6.1, with our DFT code for the band gap and the permittivities, and pydefect 0.10.1 for the correction", "known_error": "Only two deep acceptors' levels were checked, which were 0.06 and 0.13 eV deeper than measured."}, "notes": ["Charges from +1 to −1 were calculated, in a supercell of 48 atoms whose images lie 9.6 Å apart. There, at one mean-value k-point, away from Γ, VASP relaxed seven defect structures with PBEsol, and then, with r²SCAN+rVV10, the best at each charge that the defect held. A relaxation stops, often at its first step in the second functional, once it is predicted to gain under 4 meV more in the first or 8 meV in the second, and that gain is counted. One that runs out of steps may have up to 50 meV left. The size correction (after Kumagai and Oba) uses a static permittivity of 5.3 to 14.0 by axis.", "Where Nb has a partly filled d or f shell, its levels are less sure, since its structures and spins are r²SCAN's, and a hybrid too can misplace such a shell.", "Only the nearest neighbours are listed, so longer bonds may be left out."], "caution": "Some of these results are doubtful; see the notes after them.", "structure": {"cell": {"a": 3.179, "b": 12.644, "c": 5.488}, "sites": [["W", "2a", 0, 0, 0], ["Mo", "2b", 0, 0.5, 0.4978], ["S", "4e", 0, 0.1233, 0.3318], ["S", "4e", 0, 0.3769, 0.833]], "relaxed_in": "r²SCAN+rVV10", "starting_structure": "a calculated one from the Open Quantum Materials Database"}, "values": {"host_band_gap_eV": 1.53, "stable_charges": [0, -1], "transition_levels": [{"charges": "0/-1", "above_valence_band_eV": null, "below_conduction_band_eV": null}]}, "ground_state": {"method": "r²SCAN+rVV10", "program": "our DFT code", "energy_above_hull_meV_per_atom": 3, "magnetic_order": "none"}, "notes_on_the_results": {"notes": ["VASP then ran HSE06 on two of the defect's structures and on the perfect cell, with the atoms held. Those are the states that were stable in r²SCAN or might become so, and the hybrid hasn't tested any other charge. The valence-band top is the perfect cell's highest level, moved by r²SCAN's step from its k-point to the true top, and the gap of 1.5 eV is HSE06's by our DFT code. These values leave out spin–orbit coupling, which narrows the ground state's gap by 0.05 eV.", "A carrier is widely spread in the hybrid. In so small a cell its exchange with itself and the size correction then make its level too deep, so that isn't settled. In our tests such acceptors came out 0.15 to 0.35 eV deeper than measured.", "As the Fermi level rises through the gap, the defect's charge goes from 0 to −1. (0/−1) isn't settled, and came out 0.21 eV above the valence-band top and 1.32 eV below the conduction-band bottom. No positive state was found to be stable in the gap.", "Counting from the valence-band top, the study from r²SCAN+rVV10's energies, in the same gap, has (0/−1) shallow, about 0.1 eV from the valence-band top by a hydrogen-like model.", "At a charge of 0, with one unpaired electron, it has 6 S at 2.46 Å, where Mo had 6 S at 2.41 Å. At a charge of −1, it has 6 S at 2.46 Å, where Mo had 6 S at 2.41 Å.", "At a charge of 0 a carrier has a wide orbital, which in so small a cell gains up to 0.15 eV too much by exchange with itself, so it may be bound that much less.", "The remaining notes are on the crystal's structure and ground state.", "At its size, the gap in r²SCAN+rVV10 is typically 20 to 40% too narrow, by our tests, and can be under half the real one."]}, "run_times": {"this_property": ["Our DFT code, r²SCAN single point, 2 runs (6 atoms): 5 s (120 k-points) and 9 s (360 k-points) on 4 vCPUs (AMD EPYC).", "Our DFT code, r²SCAN single point with band energies, 4 runs (6 atoms): from 6 s (120 k-points, bands at 35 k-points) to 8 s (162 k-points, bands at 4 k-points) on 4 vCPUs (AMD EPYC), summing to 30 s.", "Our DFT code, HSE06 single point with band energies (6 atoms, 162 k-points, bands at 3 k-points): 60 s on 16 vCPUs (AMD EPYC).", "Our DFT code, r²SCAN DFPT Γ-point phonons, permittivity and Born charges with their ground state (6 atoms, 160 k-points, further k-points of its own for the field's response): 25 s on 16 vCPUs (AMD EPYC).", "pydefect, finite-size charge corrections, 7 runs: 2 to 4 s each on 4 vCPUs, summing to 17 s.", "Its runs, timed or not, include those on the perfect crystal, and the semilocal search for the defect's structures."]}}